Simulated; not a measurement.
{"formula": "HfMo2O8", "space_group": "P-31c", "property": "band gap", "method": {"name": "HSE06, without phonons or spin–orbit coupling, but for the values that name the coupling", "program": "dft"}, "notes": ["HSE06's band edges were sought on its k-mesh, at points where the ground state's bands lie at or near their edges, and where its own levels pointed to a narrower gap. So a place that symmetry doesn't fix is usually taken from those bands, and is only rough.", "The change that spin–orbit coupling makes to the gap is from HSE06 made self-consistent with it.", "Coordinates of k are in the reciprocal axes of the conventional cell.", "The remaining notes are on the crystal's structure and ground state.", "A real form can lie above another if it is made at high pressure or temperature. DFT can also misrank two forms, as r²SCAN puts rutile above anatase, and hcp Co above bcc."], "structure": {"cell": {"a": 10.069, "c": 11.401}, "sites": [["Hf", "2b", 0, 0, 0], ["Hf", "4f", "1/3", "2/3", 0.0296], ["Mo", "12i", 0.0166, 0.3429, 0.6529], ["O", "12i", 0.0052, 0.1693, 0.1047], ["O", "12i", 0.0514, 0.3643, 0.8001], ["O", "12i", 0.1634, 0.4966, 0.1307], ["O", "12i", 0.1618, 0.5008, 0.5721]], "relaxed_in": "r²SCAN+rVV10", "starting_structure": "a calculated one from the Materials Project"}, "values": {"band_gap_eV": 4.67, "gap_type": "indirect", "valence_top_at": "near k = (0.66, −0.33, 0.14)", "conduction_bottom_at": "Γ", "least_direct_gap_eV": 4.75, "least_direct_gap_at": "Γ", "band_gap_with_spin_orbit_eV": 4.6, "least_direct_gap_with_spin_orbit_eV": 4.68}, "ground_state": {"method": "r²SCAN+rVV10", "program": "dft", "energy_above_hull_meV_per_atom": 22, "band_gap_eV": 3.64, "band_gap_with_spin_orbit_eV": 3.57, "magnetic_order": "none"}, "notes_on_the_results": {"notes": ["The remaining notes are on the crystal's structure and ground state.", "The crystal lies 22 meV per atom above another structure of this formula, one from the Materials Project in space group C2/c."], "on_the_method": {"known_error": "In our tests on 35 oxides of early transition metals to which it gave over 4 eV, HSE06's gap was always wider than the measured one, mostly an edge of absorption, by 1.0 eV on average."}}, "run_times": {"this_property": ["HSE06 single point with band energies (66 atoms, 2×2×2 k-mesh, bands at 1 k-point): 44 s on 32 vCPUs (AMD EPYC).", "HSE06+SOC single point with band energies (66 atoms, 2×2×2 k-mesh, bands at 1 k-point): 16 min on 8 vCPUs (AMD EPYC).", "Together these used 2.5 vCPU-hours."]}}